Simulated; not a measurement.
{"formula": "CoAs2", "space_group": "P2_1/c", "property": "dielectric response", "method": {"name": "r²SCAN perturbation theory, at 0 K", "program": "dft", "known_error": "In our tests against measurements, in r²SCAN, electronic permittivities were typically 5% off (81 crystals)."}, "caution": "Some of these results are doubtful; see the notes after them.", "structure": {"cell": {"a": 5.886, "b": 5.847, "c": 5.937, "beta": 115.78}, "sites": [["Co", "4e", 0.2286, 0.0012, 0.2157], ["As", "4e", 0.1571, 0.1344, 0.8259], ["As", "4e", 0.3459, 0.6324, 0.1335]], "relaxed_in": "r²SCAN", "starting_structure": "a measured one from the Crystallography Open Database"}, "values": {"static_permittivity": null, "electronic_permittivity": null, "ionic_permittivity": null, "refractive_index": null, "principal_refractive_indices": null, "birefringence": null, "reflectance_below_the_gap": null, "electronic_polarisability_Å3_per_formula_unit": null, "static_permittivity_tensor": null, "electronic_permittivity_tensor": null, "born_charges_e": null, "infrared_active_frequencies_cm-1": null, "permittivity_that_each_adds": null, "other_optical_frequencies_cm-1": null, "highest_polar_longitudinal_frequency_cm-1": null}, "ground_state": {"method": "r²SCAN", "program": "dft", "energy_above_hull_meV_per_atom": 0, "magnetic_order": "none"}, "notes_on_the_results": {"notes": ["The k-mesh may be coarse for the vibrations. It wasn't refined further, since a small error in their forces would change the static permittivity by under 4%.", "The numbers that follow are only as calculated, and are too unsure to count as results. In r²SCAN the least direct gap is only 0.30 eV, just under our limit of 0.3 eV, below which the response to a field may not be converged.", "Electronic permittivity ε∞, with the ions held: 27.13 along b, and from 26.61 to 28.43 in the plane of a and c, with a mean of 27.39. Well below the gap and above the vibrations, the mean gives a refractive index of 5.234, and the birefringence is 0.173. The least direct gap is only 0.30 eV in r²SCAN, whose gaps are usually too narrow, so the electronic permittivity and the figures that follow from it may be too large. In our tests r²SCAN's ε∞ was 7% above measurement in GaAs, but 29% in Cu₂O, whose band edge has d states.", "Born charges in e, as means over directions: Co −5.23 (principal values −6.07, −5.18 and −4.43), As1 +2.89 (principal values +2.34, +3.01 and +3.32), As2 +2.34 (principal values +1.69, +2.53 and +2.81).", "Static permittivity, with the ions free and the cell held: 35.1 along b, and from 34.9 to 41.6 in the plane of a and c, with a mean of 37.2. Of the 9.81 that the ions add to the mean permittivity, 4.03 comes from the vibration at 267 cm⁻¹ (kinetic energy 71% Co and 29% As), 1.72 from that at 310 cm⁻¹ (52% Co and 48% As) and 0.99 from that at 323 cm⁻¹ (62% Co and 38% As). The lowest vibration that adds 0.1 or more is at 154 cm⁻¹ (89% As and 11% Co), and adds 0.70. The polar vibrations' mean frequency, weighted by what each adds and taken over inverse squares, is 250 cm⁻¹.", "Optical vibrations at Γ, without the longitudinal shift, run from 106 to 323 cm⁻¹, and number 33. The lowest optical vibration's kinetic energy is 85% As and 15% Co, and the highest one's 62% Co and 38% As. With the field that a long polar wave brings, the highest frequency in any direction is 344 cm⁻¹.", "The remaining notes are on the crystal's structure and ground state.", "In r²SCAN, a gap as narrow as this crystal's is often half the real one, or less."]}, "run_times": {"this_property": ["r²SCAN DFPT Γ-point phonons, permittivity and Born charges with their ground state (12 atoms, 192 k-points, 800-point k-mesh for the density and further k-points of its own for the field's response): 4.1 min on 16 vCPUs (AMD EPYC)."]}}